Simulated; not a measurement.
{"material": "amorphous Zr₀.₆La₀.₄O₁.₈ on Si₃Ge", "family": "amorphous insulators on silicon, germanium and other cubic channels", "design": {"channel": "Si3Ge", "host": "Zr", "guest": "La", "share": 0.4, "nitrogen": 0}, "what": "one periodic stack of amorphous Zr₀.₆La₀.₄O₁.₈ and Si₃Ge(001), with two interfaces", "formula": "La16Zr24Ge24O88Si64", "method": "A stack is periodic, with two abrupt interfaces on Si₃Ge(001), and has no native oxide, interlayer, hydrogen or fixed charge. The insulator has just enough extra anions to take the electrons of the faces' cut bonds. The channel is an unstrained, ordered cell of eight atoms, and not a random alloy. The insulator was melted and quenched between the faces by the learned potential PET-MAD, with every mass set to 25 u, under restraints that keep the channel whole, its back bonds free of anions, the anions apart and the film unpolarised. Then r²SCAN relaxed it for up to about eight steps at one k-point, with the channel's inner planes held, and lined up the two sides by the potentials at their atoms. The insulator's edges are medians over 6 cells of the glass alone, which PET-MAD quenched and r²SCAN relaxed. They are from PBE0 with 1/ε∞ of exact exchange, in one snapshot of PET-MAD's zero-point and 300 K vibrations. The channel's edges are HSE06's at r²SCAN's lattice, with the valence edge raised as spin–orbit coupling raises r²SCAN's. The code is our DFT code, but for the channel's lattice and spin–orbit shift and the glass's ε∞, which are VASP's.", "check_against_measurements": {"summary": "This method failed its check, against internal photoemission from one group on 12 channels and photoemission from seven groups on silicon. Between channels, a change in the insulator's conduction edge over the channel's valence edge was 0.68 eV off (root mean square), where 0.5 was allowed and predicting no change gives 0.70. A change of insulator was 0.69 eV off for electrons, against 0.64, and 0.87 for holes, against 0.92. Without silica, both were about twice as far off as predicting no change. Against internal photoemission, the conduction edges of insulators other than silica lay 0.5 eV too low on silicon, on average, and 0.5 eV too high on germanium. Barriers for holes were 0.7 eV too high on average, and Al₂O₃'s and HfO₂'s on silicon 0.9 to 2.3 eV too high. Nine of the alloy channels weren't compared, SiGe among them. The channel's gap, which the barrier for electrons subtracts, is unchecked, as are the density, the permittivity and the bonds.", "properties": {}}, "caveats": ["The potential feels no long-range field, and it sets where the ions near the interface end up, and so the interface's dipole. Melting eight pairs again in r²SCAN moved their mean barriers by up to 0.7 eV, and the standard errors leave that out.", "A stack has a gap if r²SCAN gives it over 0.3 eV at its one k-point. The others are averaged in, and the mean is unsound if they are the majority.", "By our own rule, a cell is partly crystallised if its cations' strongest Bragg peak is over half a perfect crystal's. Glassy ones have 0.15 to 0.4 of it, and some lie between.", "The hybrid's gaps of these glasses can miss those of real films by about 2 eV either way. Silica's is 9.9 eV against a measured 8.9 (Afanas'ev and Stesmans, 2000)."], "against_photoemission": "This very pair wasn't compared. In the check's ZrO₂ on Si, the insulator's conduction edge over the channel's valence edge is 0.57 eV below the median of 3 series of measurements (whose values span 1.0 eV), and the barrier for holes is 0.30 eV above the median of 3 series of measurements (whose values span 0.6 eV). This design may miss by another amount.", "this_stack": {"electron_barrier_ev": null, "hole_barrier_ev": null, "r2scan_gap_at_one_k_point_ev": 1.073}, "mean_of_all_stacks": {"electron_barrier_ev": null, "hole_barrier_ev": null, "percent_with_a_gap": 100.0}, "partly_crystallised": false, "strongest_bragg_peak_of_the_cations": 0.399, "mean_atom_of_the_channel_faces": {"bonds_to_insulator_anions": 2.0, "bonds_to_insulator_cations": 0.0, "bonds_along_the_face": 0.0, "share_with_under_four_bonds": 0.0}, "largest_force_left_ev_angstrom": 0.071, "quench_ps": 14.4, "structure_from_learned_potential": {"lattice_angstrom": [[10.99, 0.0, 0.0], [0.0, 10.99, 0.0], [0.0, 0.0, 30.862]], "sites_fractional": [["Si", 0.983, 0.9845, 0.445], ["Si", 0.2835, 0.276, 0.4512], ["Si", 0.9755, 0.49, 0.4532], ["Si", 0.2862, 0.7633, 0.4461], ["Si", 0.4851, 0.9791, 0.4469], ["Si", 0.7842, 0.2647, 0.4495], ["Si", 0.4779, 0.4935, 0.448], ["Si", 0.7823, 0.766, 0.4412], ["Ge", 0.1266, 0.3776, 0.4089], ["Si", 0.3822, 0.1306, 0.4046], ["Ge", 0.1312, 0.8705, 0.4052], ["Si", 0.3839, 0.6285, 0.3986], ["Ge", 0.6288, 0.3739, 0.4082], ["Si", 0.8831, 0.1294, 0.4007], ["Ge", 0.6264, 0.8712, 0.4019], ["Si", 0.8857, 0.6223, 0.4003], ["Si", 0.0071, 0.2552, 0.3577], ["Ge", 0.2525, 0.0051, 0.3585], ["Si", 0.0059, 0.7504, 0.3567], ["Ge", 0.2475, 0.5012, 0.3579], ["Si", 0.5048, 0.2514, 0.3585], ["Ge", 0.7511, 0.0044, 0.3566], ["Si", 0.5046, 0.7511, 0.3548], ["Ge", 0.7492, 0.5006, 0.3578], ["Si", 0.1236, 0.1264, 0.3116], ["Si", 0.3764, 0.3736, 0.3116], ["Si", 0.1236, 0.6264, 0.3116], ["Si", 0.3764, 0.8736, 0.3116], ["Si", 0.6236, 0.1264, 0.3116], ["Si", 0.8764, 0.3736, 0.3116], ["Si", 0.6236, 0.6264, 0.3116], ["Si", 0.8764, 0.8736, 0.3116], ["Si", 0.9986, 0.0014, 0.2681], ["Si", 0.2514, 0.2486, 0.2681], ["Si", 0.9986, 0.5014, 0.2681], ["Si", 0.2514, 0.7486, 0.2681], ["Si", 0.4986, 0.0014, 0.2681], ["Si", 0.7514, 0.2486, 0.2681], ["Si", 0.4986, 0.5014, 0.2681], ["Si", 0.7514, 0.7486, 0.2681], ["Ge", 0.1236, 0.3736, 0.2235], ["Si", 0.3764, 0.1264, 0.2235], ["Ge", 0.1236, 0.8736, 0.2235], ["Si", 0.3764, 0.6264, 0.2235], ["Ge", 0.6236, 0.3736, 0.2235], ["Si", 0.8764, 0.1264, 0.2235], ["Ge", 0.6236, 0.8736, 0.2235], ["Si", 0.8764, 0.6264, 0.2235], ["Si", 0.9986, 0.2486, 0.1781], ["Ge", 0.2514, 0.0014, 0.1781], ["Si", 0.9986, 0.7486, 0.1781], ["Ge", 0.2514, 0.5014, 0.1781], ["Si", 0.4986, 0.2486, 0.1781], ["Ge", 0.7514, 0.0014, 0.1781], ["Si", 0.4986, 0.7486, 0.1781], ["Ge", 0.7514, 0.5014, 0.1781], ["Si", 0.1236, 0.1264, 0.1335], ["Si", 0.3764, 0.3736, 0.1335], ["Si", 0.1236, 0.6264, 0.1335], ["Si", 0.3764, 0.8736, 0.1335], ["Si", 0.6236, 0.1264, 0.1335], ["Si", 0.8764, 0.3736, 0.1335], ["Si", 0.6236, 0.6264, 0.1335], ["Si", 0.8764, 0.8736, 0.1335], ["Si", 0.0023, 0.9985, 0.0872], ["Si", 0.2541, 0.2477, 0.0926], ["Si", 0.0006, 0.5, 0.0901], ["Si", 0.2516, 0.7485, 0.086], ["Si", 0.4991, 0.002, 0.091], ["Si", 0.754, 0.2472, 0.0889], ["Si", 0.4931, 0.5082, 0.0897], ["Si", 0.7516, 0.7482, 0.092], ["Ge", 0.1273, 0.3676, 0.0488], ["Si", 0.3835, 0.1341, 0.0484], ["Ge", 0.1276, 0.8722, 0.0383], ["Si", 0.3779, 0.6295, 0.0388], ["Ge", 0.6217, 0.3787, 0.0489], ["Si", 0.8815, 0.1275, 0.0418], ["Ge", 0.6194, 0.869, 0.0491], ["Si", 0.8815, 0.6328, 0.048], ["Si", 0.0445, 0.2217, 0.0012], ["Ge", 0.265, 0.0186, 0.9986], ["Si", 0.9635, 0.7743, 0.9985], ["Ge", 0.2526, 0.4811, 0.9984], ["Si", 0.4796, 0.2802, 0.0041], ["Ge", 0.7495, 0.9831, 0.002], ["Si", 0.5348, 0.7327, 0.9981], ["Ge", 0.7423, 0.5166, 0.0053], ["Zr", 0.4901, 0.0044, 0.733], ["O", 0.067, 0.0414, 0.6504], ["Zr", 0.4233, 0.6847, 0.9017], ["O", 0.6179, 0.494, 0.7659], ["O", 0.0309, 0.5833, 0.601], ["O", 0.0355, 0.1537, 0.7311], ["Zr", 0.7705, 0.479, 0.7226], ["Zr", 0.1022, 0.199, 0.7894], ["O", 0.871, 0.4735, 0.781], ["O", 0.4717, 0.1289, 0.7803], ["O", 0.0997, 0.8339, 0.8765], ["O", 0.4988, 0.5921, 0.5811], ["O", 0.8649, 0.66, 0.7247], ["O", 0.642, 0.7346, 0.7616], ["O", 0.8898, 0.9238, 0.7445], ["La", 0.2575, 0.8291, 0.8191], ["O", 0.2679, 0.648, 0.8638], ["O", 0.2512, 0.0264, 0.5859], ["Zr", 0.3143, 0.1133, 0.6378], ["O", 0.6862, 0.2275, 0.8726], ["O", 0.4632, 0.3751, 0.8252], ["Zr", 0.7506, 0.8258, 0.7206], ["O", 0.6064, 0.6892, 0.6753], ["O", 0.4684, 0.1093, 0.8756], ["O", 0.6746, 0.0231, 0.9527], ["O", 0.142, 0.0218, 0.8008], ["O", 0.9042, 0.1116, 0.5745], ["La", 0.1102, 0.1497, 0.5476], ["Zr", 0.6046, 0.1184, 0.8287], ["Zr", 0.5752, 0.8215, 0.817], ["O", 0.2745, 0.5692, 0.6437], ["La", 0.0501, 0.725, 0.5434], ["O", 0.4325, 0.8857, 0.7789], ["O", 0.5033, 0.5732, 0.4934], ["Zr", 0.1377, 0.6829, 0.912], ["Zr", 0.9158, 0.9633, 0.6179], ["O", 0.5469, 0.0211, 0.4922], ["O", 0.2379, 0.2114, 0.4948], ["Zr", 0.1624, 0.4477, 0.6125], ["O", 0.7084, 0.4838, 0.5585], ["O", 0.6198, 0.691, 0.8647], ["O", 0.0142, 0.0372, 0.4924], ["O", 0.5827, 0.1617, 0.7012], ["La", 0.8396, 0.3321, 0.5528], ["Zr", 0.5011, 0.6283, 0.7293], ["O", 0.0863, 0.4532, 0.6776], ["O", 0.1712, 0.4975, 0.9492], ["O", 0.0696, 0.7989, 0.7827], ["O", 0.8352, 0.3199, 0.7109], ["O", 0.2502, 0.4683, 0.5558], ["O", 0.0468, 0.3457, 0.8266], ["O", 0.4811, 0.5141, 0.8946], ["O", 0.2792, 0.7504, 0.5658], ["O", 0.9989, 0.5577, 0.4984], ["La", 0.4202, 0.9403, 0.5492], ["O", 0.6582, 0.9747, 0.7765], ["O", 0.5938, 0.4584, 0.6874], ["O", 0.8722, 0.7243, 0.8295], ["O", 0.9098, 0.1466, 0.8099], ["Zr", 0.066, 0.3804, 0.9024], ["O", 0.8606, 0.8734, 0.9844], ["O", 0.1454, 0.1254, 0.9836], ["La", 0.7693, 0.2462, 0.9393], ["O", 0.3781, 0.3896, 0.4636], ["Zr", 0.6456, 0.6465, 0.5382], ["Zr", 0.8413, 0.3254, 0.8275], ["O", 0.2526, 0.2845, 0.7732], ["O", 0.742, 0.7101, 0.4875], ["O", 0.9893, 0.7025, 0.954], ["Zr", 0.9634, 0.641, 0.7811], ["O", 0.8727, 0.8814, 0.457], ["O", 0.2286, 0.3297, 0.8819], ["O", 0.7859, 0.4632, 0.9537], ["O", 0.9952, 0.296, 0.9603], ["O", 0.7409, 0.4717, 0.8551], ["O", 0.5535, 0.2396, 0.9613], ["O", 0.229, 0.2703, 0.6348], ["O", 0.2911, 0.7123, 0.9448], ["O", 0.8274, 0.0973, 0.6635], ["O", 0.3456, 0.7152, 0.7113], ["O", 0.8784, 0.3764, 0.4665], ["O", 0.4581, 0.6515, 0.8031], ["La", 0.8108, 0.6258, 0.8978], ["O", 0.7211, 0.6775, 0.5994], ["La", 0.0979, 0.9469, 0.7214], ["O", 0.0218, 0.5504, 0.883], ["O", 0.4791, 0.1317, 0.6144], ["La", 0.2564, 0.4572, 0.8161], ["La", 0.7999, 0.1267, 0.7407], ["O", 0.0442, 0.8131, 0.6194], ["Zr", 0.9559, 0.6711, 0.6535], ["O", 0.3709, 0.3675, 0.9833], ["La", 0.2698, 0.7831, 0.6403], ["Zr", 0.515, 0.9734, 0.9161], ["Zr", 0.5754, 0.5216, 0.8312], ["La", 0.7649, 0.9897, 0.5238], ["O", 0.4322, 0.8501, 0.8698], ["O", 0.5955, 0.8234, 0.5523], ["O", 0.6387, 0.6325, 0.9859], ["O", 0.8311, 0.8219, 0.6581], ["Zr", 0.6544, 0.1468, 0.6401], ["O", 0.898, 0.8677, 0.5586], ["O", 0.8193, 0.5261, 0.6572], ["O", 0.7023, 0.99, 0.6035], ["O", 0.2471, 0.683, 0.4877], ["O", 0.0984, 0.7119, 0.6932], ["O", 0.6926, 0.2525, 0.7895], ["Zr", 0.6562, 0.513, 0.627], ["La", 0.9927, 0.2485, 0.6632], ["Zr", 0.2118, 0.562, 0.7087], ["O", 0.4515, 0.873, 0.6211], ["O", 0.3269, 0.0208, 0.6962], ["Zr", 0.6266, 0.8247, 0.6251], ["O", 0.0294, 0.3262, 0.5879], ["O", 0.7564, 0.2007, 0.496], ["Zr", 0.3544, 0.5993, 0.5398], ["O", 0.1294, 0.5632, 0.7694], ["O", 0.3794, 0.8755, 0.4648], ["O", 0.6212, 0.9276, 0.6894], ["O", 0.6461, 0.9541, 0.8607], ["O", 0.3658, 0.4926, 0.7377], ["La", 0.9519, 0.9254, 0.8297], ["O", 0.5176, 0.7967, 0.9506], ["La", 0.4267, 0.3069, 0.9011], ["O", 0.7039, 0.3096, 0.6172], ["O", 0.3668, 0.0081, 0.9541], ["O", 0.9054, 0.3001, 0.8879], ["La", 0.4869, 0.3173, 0.7471]]}, "structure_after_r2scan": {"lattice_angstrom": [[10.99, 0.0, 0.0], [0.0, 10.99, 0.0], [0.0, 0.0, 30.862]], "sites_fractional": [["Si", 0.9785, 0.9785, 0.4444], ["Si", 0.2757, 0.2713, 0.4488], ["Si", 0.9679, 0.4894, 0.4502], ["Si", 0.2793, 0.7603, 0.4423], ["Si", 0.4759, 0.9788, 0.4447], ["Si", 0.7799, 0.2629, 0.4467], ["Si", 0.4692, 0.4901, 0.4458], ["Si", 0.7741, 0.764, 0.4401], ["Ge", 0.121, 0.3766, 0.408], ["Si", 0.3771, 0.1297, 0.4027], ["Ge", 0.1243, 0.8678, 0.4032], ["Si", 0.3804, 0.6265, 0.3965], ["Ge", 0.6238, 0.3728, 0.4075], ["Si", 0.8826, 0.1274, 0.4002], ["Ge", 0.6208, 0.8715, 0.4014], ["Si", 0.8784, 0.6217, 0.3988], ["Si", 0.005, 0.2533, 0.3569], ["Ge", 0.2498, 0.0025, 0.3574], ["Si", 0.0016, 0.7474, 0.3555], ["Ge", 0.2448, 0.4986, 0.3567], ["Si", 0.5022, 0.2498, 0.3575], ["Ge", 0.75, 0.0029, 0.3564], ["Si", 0.5027, 0.7496, 0.3539], ["Ge", 0.7455, 0.4981, 0.3567], ["Si", 0.1236, 0.1264, 0.3116], ["Si", 0.3764, 0.3736, 0.3116], ["Si", 0.1236, 0.6264, 0.3116], ["Si", 0.3764, 0.8736, 0.3116], ["Si", 0.6236, 0.1264, 0.3116], ["Si", 0.8764, 0.3736, 0.3116], ["Si", 0.6236, 0.6264, 0.3116], ["Si", 0.8764, 0.8736, 0.3116], ["Si", 0.9986, 0.0014, 0.2681], ["Si", 0.2514, 0.2486, 0.2681], ["Si", 0.9986, 0.5014, 0.2681], ["Si", 0.2514, 0.7486, 0.2681], ["Si", 0.4986, 0.0014, 0.2681], ["Si", 0.7514, 0.2486, 0.2681], ["Si", 0.4986, 0.5014, 0.2681], ["Si", 0.7514, 0.7486, 0.2681], ["Ge", 0.1236, 0.3736, 0.2235], ["Si", 0.3764, 0.1264, 0.2235], ["Ge", 0.1236, 0.8736, 0.2235], ["Si", 0.3764, 0.6264, 0.2235], ["Ge", 0.6236, 0.3736, 0.2235], ["Si", 0.8764, 0.1264, 0.2235], ["Ge", 0.6236, 0.8736, 0.2235], ["Si", 0.8764, 0.6264, 0.2235], ["Si", 0.9986, 0.2486, 0.1781], ["Ge", 0.2514, 0.0014, 0.1781], ["Si", 0.9986, 0.7486, 0.1781], ["Ge", 0.2514, 0.5014, 0.1781], ["Si", 0.4986, 0.2486, 0.1781], ["Ge", 0.7514, 0.0014, 0.1781], ["Si", 0.4986, 0.7486, 0.1781], ["Ge", 0.7514, 0.5014, 0.1781], ["Si", 0.1236, 0.1264, 0.1335], ["Si", 0.3764, 0.3736, 0.1335], ["Si", 0.1236, 0.6264, 0.1335], ["Si", 0.3764, 0.8736, 0.1335], ["Si", 0.6236, 0.1264, 0.1335], ["Si", 0.8764, 0.3736, 0.1335], ["Si", 0.6236, 0.6264, 0.1335], ["Si", 0.8764, 0.8736, 0.1335], ["Si", 0.0017, 0.9955, 0.0872], ["Si", 0.2533, 0.2481, 0.0924], ["Si", 0.9986, 0.5013, 0.0903], ["Si", 0.2504, 0.749, 0.0856], ["Si", 0.4982, 0.0019, 0.0906], ["Si", 0.752, 0.2481, 0.089], ["Si", 0.4938, 0.5069, 0.0896], ["Si", 0.7496, 0.7488, 0.0915], ["Ge", 0.1209, 0.3653, 0.0494], ["Si", 0.3814, 0.1327, 0.0476], ["Ge", 0.1242, 0.8692, 0.0366], ["Si", 0.3764, 0.6276, 0.0387], ["Ge", 0.6197, 0.3768, 0.0476], ["Si", 0.8745, 0.1217, 0.0432], ["Ge", 0.6146, 0.8665, 0.0476], ["Si", 0.8772, 0.6312, 0.0471], ["Si", 0.0343, 0.2158, 0.0037], ["Ge", 0.2591, 0.0205, 0.9983], ["Si", 0.956, 0.773, 0.9973], ["Ge", 0.2486, 0.4785, 0.0006], ["Si", 0.4754, 0.2793, 0.003], ["Ge", 0.7434, 0.9809, 0.0007], ["Si", 0.5317, 0.7282, 0.9965], ["Ge", 0.7391, 0.5154, 0.0041], ["Zr", 0.4666, 0.9959, 0.7308], ["O", 0.0505, 0.0423, 0.6457], ["Zr", 0.4078, 0.6771, 0.9007], ["O", 0.5926, 0.4842, 0.7654], ["O", 0.0072, 0.584, 0.5984], ["O", 0.0146, 0.1461, 0.7267], ["Zr", 0.7455, 0.4726, 0.7211], ["Zr", 0.0843, 0.1846, 0.7845], ["O", 0.845, 0.4677, 0.779], ["O", 0.4565, 0.1157, 0.78], ["O", 0.0895, 0.8237, 0.8723], ["O", 0.4779, 0.5848, 0.5781], ["O", 0.842, 0.6556, 0.7233], ["O", 0.6182, 0.7228, 0.7571], ["O", 0.8706, 0.9185, 0.7428], ["La", 0.2407, 0.8007, 0.8132], ["O", 0.2535, 0.6325, 0.8632], ["O", 0.2287, 0.028, 0.5808], ["Zr", 0.2798, 0.1074, 0.6361], ["O", 0.6955, 0.2064, 0.8685], ["O", 0.4394, 0.365, 0.8262], ["Zr", 0.7299, 0.8234, 0.7201], ["O", 0.5636, 0.6783, 0.6682], ["O", 0.4652, 0.109, 0.8761], ["O", 0.6663, 0.0171, 0.9509], ["O", 0.1238, 0.0057, 0.7946], ["O", 0.8826, 0.1048, 0.5713], ["La", 0.0925, 0.1559, 0.5447], ["Zr", 0.5933, 0.1077, 0.827], ["Zr", 0.5546, 0.8099, 0.8141], ["O", 0.2513, 0.5613, 0.6417], ["La", 0.0282, 0.7264, 0.5413], ["O", 0.4127, 0.8745, 0.7758], ["O", 0.4912, 0.5686, 0.4912], ["Zr", 0.1233, 0.68, 0.9104], ["Zr", 0.895, 0.9609, 0.6163], ["O", 0.53, 0.0224, 0.491], ["O", 0.2307, 0.2062, 0.4923], ["Zr", 0.1356, 0.4461, 0.6093], ["O", 0.6933, 0.4865, 0.5577], ["O", 0.6013, 0.6799, 0.8619], ["O", 0.0184, 0.0203, 0.4922], ["O", 0.5606, 0.1532, 0.7009], ["La", 0.8077, 0.3224, 0.5532], ["Zr", 0.4765, 0.6155, 0.7265], ["O", 0.0579, 0.4522, 0.6744], ["O", 0.16, 0.4936, 0.9525], ["O", 0.0466, 0.7882, 0.7792], ["O", 0.81, 0.3153, 0.7072], ["O", 0.2257, 0.4645, 0.5528], ["O", 0.0241, 0.3363, 0.8148], ["O", 0.4661, 0.5052, 0.8955], ["O", 0.2568, 0.7441, 0.5629], ["O", 0.9925, 0.5629, 0.494], ["La", 0.3948, 0.9371, 0.5459], ["O", 0.6407, 0.9598, 0.7729], ["O", 0.5695, 0.456, 0.6872], ["O", 0.8529, 0.7162, 0.8281], ["O", 0.8934, 0.134, 0.8075], ["Zr", 0.0511, 0.3819, 0.9105], ["O", 0.8597, 0.8778, 0.9827], ["O", 0.1394, 0.128, 0.9833], ["La", 0.7572, 0.2419, 0.9366], ["O", 0.3694, 0.386, 0.4604], ["Zr", 0.6279, 0.6453, 0.5359], ["Zr", 0.8302, 0.3144, 0.8258], ["O", 0.2376, 0.2698, 0.7711], ["O", 0.7315, 0.7093, 0.4864], ["O", 0.9763, 0.7014, 0.9522], ["Zr", 0.9397, 0.6312, 0.7795], ["O", 0.865, 0.8792, 0.4554], ["O", 0.1986, 0.3206, 0.8826], ["O", 0.7827, 0.4592, 0.9527], ["O", 0.9749, 0.2857, 0.9631], ["O", 0.7198, 0.4586, 0.854], ["O", 0.5436, 0.2406, 0.9588], ["O", 0.1985, 0.267, 0.6305], ["O", 0.276, 0.709, 0.9433], ["O", 0.804, 0.0911, 0.6605], ["O", 0.318, 0.7049, 0.7109], ["O", 0.8726, 0.3749, 0.4638], ["O", 0.4367, 0.6434, 0.8014], ["La", 0.7915, 0.6153, 0.8958], ["O", 0.6956, 0.6793, 0.5977], ["La", 0.0757, 0.935, 0.7184], ["O", 0.0099, 0.5434, 0.8831], ["O", 0.4474, 0.1318, 0.6162], ["La", 0.2246, 0.4411, 0.8149], ["La", 0.7803, 0.1215, 0.7382], ["O", 0.0224, 0.8129, 0.6191], ["Zr", 0.9309, 0.6665, 0.6518], ["O", 0.3633, 0.3649, 0.9832], ["La", 0.2491, 0.7734, 0.6382], ["Zr", 0.5039, 0.966, 0.9143], ["Zr", 0.5542, 0.5101, 0.8306], ["La", 0.7416, 0.9832, 0.5226], ["O", 0.4152, 0.8413, 0.8676], ["O", 0.57, 0.8193, 0.5491], ["O", 0.6384, 0.6321, 0.9824], ["O", 0.8063, 0.8181, 0.6567], ["Zr", 0.6246, 0.1425, 0.6387], ["O", 0.8715, 0.8608, 0.5583], ["O", 0.7905, 0.5268, 0.6557], ["O", 0.6713, 0.9902, 0.6002], ["O", 0.241, 0.6799, 0.4838], ["O", 0.0748, 0.7055, 0.6911], ["O", 0.6742, 0.2449, 0.7874], ["Zr", 0.6259, 0.5169, 0.6259], ["La", 0.9686, 0.2455, 0.6601], ["Zr", 0.1875, 0.5551, 0.7069], ["O", 0.4245, 0.8726, 0.6177], ["O", 0.3019, 0.0109, 0.6942], ["Zr", 0.5994, 0.8231, 0.623], ["O", 0.0, 0.3279, 0.5843], ["O", 0.7468, 0.1954, 0.4921], ["Zr", 0.3342, 0.593, 0.537], ["O", 0.11, 0.5602, 0.7685], ["O", 0.3694, 0.8748, 0.4603], ["O", 0.5956, 0.9169, 0.6872], ["O", 0.6286, 0.9417, 0.858], ["O", 0.3404, 0.4809, 0.7346], ["La", 0.9392, 0.9171, 0.8272], ["O", 0.5059, 0.7903, 0.9491], ["La", 0.4002, 0.3005, 0.9016], ["O", 0.6727, 0.3032, 0.615], ["O", 0.356, 0.0079, 0.9521], ["O", 0.9, 0.3055, 0.8866], ["La", 0.4643, 0.3069, 0.7477]]}, "definitions": "The barrier for holes is the channel's valence edge less the insulator's, and that for electrons is the insulator's conduction edge less the channel's. By our own rule, the glass's valence edge passes over one filled level for every 20 anions, which in oxides usually puts it 0.2 to 0.7 eV under the highest, and with nitrogen can put it further. Its conduction edge passes over up to as many empty levels that are spread over fewer than ten atoms.", "notes_on_the_results": {"why_null": "On silicon, melts by this potential put the conduction edges of Al₂O₃, AlN and ZrO₂ 0.9 to 1.7 eV below those from internal photoemission. Si₃Ge wasn't compared, but its faces are mostly silicon, so its barriers are left null too where the cations are mostly Al or mostly Zr."}, "run_times": ["r²SCAN and HSE06 on the channel's crystal in our DFT code (8 atoms): 120 s on 16 vCPUs (Intel Xeon).", "melt, quench and vibrations of the glass with PET-MAD, 6 runs (98 atoms): 708 to 824 s each on 4 vCPUs (Intel Xeon).", "r²SCAN relaxation of the glass in our DFT code, 6 runs (98 atoms): 171 to 575 s each on 16 vCPUs (AMD EPYC, Intel Xeon).", "levels of the glass in our DFT code, once with HSE06 and twice with dielectric-dependent PBE0, 6 runs (98 atoms): 228 to 655 s each on 16 vCPUs (AMD EPYC, Intel Xeon).", "melt and quench of the insulator on the channel with PET-MAD, 10 runs (216 atoms): 676 to 1,160 s each on 16 vCPUs (AMD EPYC, Intel Xeon).", "r²SCAN relaxation of the stack in our DFT code, 10 runs (216 atoms): 149 to 598 s each on 16 vCPUs (AMD EPYC, Intel Xeon)."]}